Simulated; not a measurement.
{"formula": "BaCeO3", "space_group": "Pnma", "property": "band gap under pressure", "method": {"name": "r²SCAN, from cells of slightly less and more volume with the shape and atoms relaxed, at 0 K", "program": "dft", "known_error": "In our tests of r²SCAN on nine mostly stiff crystals without moments, the gap's dE/d ln V was on average 1.0 eV from the measured one and its dE/dP 7 meV per GPa, though a soft crystal's error per GPa can be many times that."}, "notes": ["The remaining notes are on the crystal's structure and ground state.", "The gap in r²SCAN is typically 20 to 30% too narrow, by our tests."], "structure": {"cell": {"a": 6.238, "b": 8.799, "c": 6.249}, "sites": [["Ba", "4c", 0.0228, 0.25, 0.4927], ["Ce", "4a", 0, 0, 0], ["O", "4c", 0.4827, 0.25, 0.5789], ["O", "8d", 0.2215, 0.5427, 0.7224]], "relaxed_in": "r²SCAN", "starting_structure": "a measured one from the Crystallography Open Database"}, "values": {"gap_slope_with_pressure_meV_per_GPa": 10.8, "gap_slope_with_log_volume_eV": -1.3, "least_direct_gap_slope_with_log_volume_eV": -1.3, "hydrostatic_bulk_modulus_GPa": 120}, "ground_state": {"method": "r²SCAN", "program": "dft", "energy_above_hull_meV_per_atom": 0, "band_gap_eV": 2.51, "magnetic_order": "none"}, "notes_on_the_results": {"notes": ["With 2% less and more volume (steps of 0.02 in ln V), and the shape and atoms relaxed, the pressure changes by +2.50 and −2.29 GPa, which is a bulk modulus of 120 GPa. Each 1% of volume changes a by 0.38%, b by 0.36% and c by 0.26%.", "The r²SCAN gap changes by +25 meV when squeezed and by −26 meV when stretched, so dE/d ln V is −1.30 eV and dE/dP is 10.8 meV per GPa.", "The gap stays direct, so the least direct gap has nearly the same slope."]}, "run_times": {"this_property": ["r²SCAN relaxation in a fixed cell, 8 runs (20 atoms, 120 k-points): from 15 s (1 step) to 32 s (3 steps) on 16 vCPUs, summing to 3.4 min.", "r²SCAN single point with band energies, 3 runs (20 atoms, 36 k-points, bands at 47 k-points): 8 to 18 s each on 16 vCPUs, summing to 40 s.", "Together these used 65 vCPU-minutes."]}}